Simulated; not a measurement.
{"formula": "CrB2", "space_group": "P6/mmm", "property": "the elastic constants, and the bulk, shear and Young's moduli", "method": {"name": "small strains, starting from the crystal as relaxed in r²SCAN", "program": "VASP 6.6.1", "run_in": "r²SCAN", "as_run": ["VASP strained the relaxed crystal, in r²SCAN."], "in_general": "The cell is strained slightly along each independent direction, its atoms are relaxed, and the elastic constants are read from the stresses, in the ground state's own method and magnetic order. The moduli are Hill's means for a dense polycrystal at 0 K. They say how a perfect crystal gives at first, and nothing of when it yields or breaks. Our DFT code, VASP or ABINIT gives the forces and stresses, and our own scripts fit the constants to them. Outside our DFT code they also relax the atoms, and they correct VASP's stress for its cutoff."}, "notes": ["VASP strained the relaxed crystal, in r²SCAN."], "structure": {"cell": {"a": 2.964, "c": 3.086}, "sites": [["Cr", "1a", 0, 0, 0], ["B", "2d", "1/3", "2/3", 0.5]], "relaxed_in": "r²SCAN", "starting_structure": "a measured one from the Crystallography Open Database"}, "values": {"bulk_modulus_in_GPa": 226, "shear_modulus_in_GPa": 197, "Young's_modulus_in_GPa": 458}, "notes_on_the_results": {"notes": ["Elastic constants in GPa (atoms relaxed under strains of about 2%, x along a and y in the plane of a and b, averaged over magnetic domains): C₁₁ = 616, C₁₂ = 89.5, C₁₃ = 66.7, C₃₃ = 400, C₄₄ = 145.", "A polycrystal, by Hill's mean: bulk modulus 226 GPa, shear modulus 197 GPa, Young's modulus 458 GPa, Poisson's ratio 0.16."]}, "run_times": {"this_calculation": ["The learned potential PET-OMat, finite-difference Hessian to precondition DFT's relaxation, 7 runs (6 atoms): 9 to 10 s each on 4 vCPUs (AMD EPYC), summing to 68 s.", "VASP, r²SCAN relaxation in a fixed cell for the elastic constants, 7 runs (6 atoms, 6,578 k-points, spin-polarised): from 7.1 min (1 step) to 33 min (3 steps) on 32 vCPUs, summing to 3.2 h.", "Together these used 102 vCPU-hours."]}}